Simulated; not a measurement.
{"formula": "ZrRhGe", "space_group": "Pnma", "property": "electric field gradients and quadrupole couplings", "method": {"name": "r²SCAN", "program": "dft", "known_error": "In our tests on 74 crystals, 83 quadrupole couplings of various elements lay typically 10% from the measured ones, and within 25% four times in five, though small ones can be far off."}, "notes": ["The gradients are for atoms at rest. Vzz is the tensor's principal value of largest size. A coupling is the size of eQVzz/h, for the isotope's tabulated quadrupole moment Q (Stone, IAEA, INDC(NDS)-0833, 2021)."], "caution": "Some of these results are doubtful; see the notes after them.", "values": {"sites": {"Zr": {"Vzz_1e21_V_per_m2": -3.93, "asymmetry": 0.02, "isotope": "91Zr", "quadrupole_coupling_size_MHz": 16.7, "highest_NQR_line_MHz": 5.02}, "Rh": {"Vzz_1e21_V_per_m2": -3.24, "asymmetry": 0.77}, "Ge": {"Vzz_1e21_V_per_m2": 0.99, "asymmetry": 0.92, "Vzz_axis": "towards a neighbouring Rh", "isotope": "73Ge", "quadrupole_coupling_size_MHz": 4.68, "highest_NQR_line_MHz": 0.724}}}, "structure": {"cell": {"a": 6.628, "b": 3.998, "c": 7.569}, "sites": [["Zr", "4c", 0.0212, 0.25, 0.1922], ["Rh", "4c", 0.1449, 0.25, 0.5669], ["Ge", "4c", 0.2664, 0.25, 0.8858]], "relaxed_in": "r²SCAN", "starting_structure": "a calculated one from the Materials Project"}, "ground_state": {"method": "r²SCAN", "program": "dft", "energy_above_hull_meV_per_atom": 0, "magnetic_order": "none"}, "notes_on_the_results": {"notes": ["By Löwdin's projections, Ge's p orbital along the axis of Vzz holds 1.05 electrons, and the two across it 1.06 each on average. These counts move charge from anions to cations, so they compare only between sites with like neighbours, and to about 0.03 electron. In our tests an imbalance of under 0.2 electron followed the gradient poorly.", "At Zr and Rh, a coarser mesh of k-points may change the gradient by up to a quarter, or by 0.04 × 10²¹ V/m² where it is small.", "Where the asymmetry is near 1, Vzz's sign and axis say little.", "The remaining notes are on the crystal's structure and ground state.", "Learned potentials relaxed some other structures of this formula and put them higher, and DFT didn't calculate them, so one may still be lower."]}, "run_times": {"this_property": ["r²SCAN single point with electric field gradients, 2 runs (12 atoms): 10 s (450 k-points) and 13 s (924 k-points) on 16 vCPUs (AMD EPYC).", "r²SCAN single point (12 atoms, 450 k-points): 13 s on 16 vCPUs (AMD EPYC).", "Together these used 9.6 vCPU-minutes."]}}